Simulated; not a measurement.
{"formula": "Na2Sn(OH)6", "space_group": "R-3", "property": "Mössbauer parameters", "of": {"nucleus": "119Sn"}, "method": {"name": "r²SCAN+rVV10", "program": "dft", "known_error": "In our tests its isomer shifts missed 27 measured ones by 0.12 mm/s on average, and its splittings were typically a quarter off, and too large for tin(II)."}, "notes": ["The parameters are for atoms at rest. Velocities are for the γ ray of 23.87 keV. The splitting has the sign of eQVzz, for the excited level's tabulated quadrupole moment Q of −132 mb (Stone, IAEA, INDC(NDS)-0833, 2021).", "The isomer shift is against CaSnO₃ or SnO₂, from the density at the nucleus by a straight line that is fitted to the measured shifts of 27 sites. How well it ranks similar crystals hasn't been tested.", "Spin–orbit coupling is left out, which can move the gradients at and beside Sn. In our tests it moved some heavy elements' by next to nothing, and Bi's in Bi₂Se₃ by over half.", "The remaining notes are on the crystal's structure and ground state.", "A real form can lie above another if it is made at high pressure or temperature. DFT can also misrank two forms, as r²SCAN puts rutile above anatase, and hcp Co above bcc.", "The gap in r²SCAN+rVV10 is typically 20 to 30% too narrow, by our tests."], "structure": {"cell": {"a": 5.875, "c": 13.922}, "sites": [["Na", "6c", 0, 0, 0.333], ["Sn", "3a", 0, 0, 0], ["O", "18f", 0.0017, 0.296, 0.0813], ["H", "18f", 0.039, 0.2787, 0.1476]], "relaxed_in": "r²SCAN+rVV10", "starting_structure": "a measured one from the Crystallography Open Database"}, "values": {"sites": {"Sn": {"isomer_shift_mm_per_s": 0.09, "quadrupole_splitting_mm_per_s": 0.06, "Vzz_1e21_V_per_m2": -0.75, "asymmetry": 0, "Vzz_axis": "along c"}}}, "ground_state": {"method": "r²SCAN+rVV10", "program": "dft", "energy_above_hull_meV_per_atom": 8, "magnetic_order": "none"}, "notes_on_the_results": {"notes": ["By Löwdin's projections, Sn's valence shell holds 0.83 s and 1.45 p electrons, of which the p orbital along the axis of Vzz holds 0.46 electrons, and the two across it 0.49 each on average. These counts move charge from anions to cations, so they compare only between sites with like neighbours, and to about 0.03 electron. In our tests an imbalance of under 0.2 electron followed the gradient poorly. In a few test crystals an s electron was worth about +3.6 mm/s of shift, and a p electron −0.4.", "The remaining notes are on the crystal's structure and ground state.", "The crystal lies 8 meV per atom above another structure of this formula, one from OQMD in space group P-3."]}, "run_times": {"this_property": ["r²SCAN+rVV10 single point with electric field gradients (15 atoms, 7×7×7 k-mesh): 6 s on 16 vCPUs (AMD EPYC).", "r²SCAN+rVV10 single point (15 atoms, 7×7×7 k-mesh): 6 s on 16 vCPUs (AMD EPYC).", "Together these used 3.2 vCPU-minutes."]}}